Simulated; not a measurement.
{"formula": "La2MoO5", "space_group": "I4/m", "property": "dielectric response", "method": {"name": "r²SCAN+U (U = 2.7 eV on Mo) finite displacements for the vibrations and the Born charges, by forces and Berry phases, and HSE06 perturbation theory for the electronic permittivity, at 0 K, in its magnetic order and averaged over that order's domains", "program": "dft", "known_error": "In our tests of this method on magnetic insulators in which HSE06 gave a value, most of them with a U, the electronic permittivity was typically 5% from the measured one (12 crystals, whose mean errors reached 10%), and the static one typically 7% (15, many measured at room temperature, whose mean errors reached 21%), but no tested crystal had a moment on a 4d or 5d metal."}, "notes": ["Perturbation theory here doesn't take r²SCAN with spin, so the electronic permittivity is HSE06's, on the same structure.", "The indices and the reflectance, at normal incidence, hold well below the gap and above the vibrations, and the polarisability is by Clausius and Mossotti's relation. A single permittivity is a mean over directions, and the single index and the reflectance follow from the mean electronic permittivity. The principal indices are listed lowest first, and the birefringence is their spread.", "Tensors have x along a and y in the plane of a and b, and a Born tensor is that of the atom at its site's listed position, with a row for each direction of the field. An element's sites are numbered in the structure's order.", "The listed frequencies are harmonic, at Γ and transverse, with each degenerate set given once, and a negative one is imaginary. Stability away from Γ wasn't calculated.", "The remaining notes are on the crystal's structure and ground state.", "The gap in r²SCAN+U may be too narrow, but a U on Mo or W can also open a gap in a crystal that is really a metal.", "r²SCAN+U can choose the wrong magnetic order, or give one to a crystal that really has none.", "A U can give moments to a compound with one d electron that really has none, as it does the metal SrVO₃, and VO₂, whose ions really pair."], "caution": "Some of these results are doubtful; see the notes after them.", "structure": {"cell": {"a": 8.944, "c": 6.094}, "sites": [["La", "8h", 0.109, 0.321, 0], ["Mo", "4e", 0, 0, 0.2985], ["O", "4d", 0, 0.5, 0.25], ["O", "16i", 0.0936, 0.8122, 0.2342]], "relaxed_in": "r²SCAN+U (U = 2.7 eV on Mo)", "starting_structure": "a calculated one from the Open Quantum Materials Database"}, "values": {"static_permittivity": null, "electronic_permittivity": 5.02, "ionic_permittivity": null, "refractive_index": 2.24, "principal_refractive_indices": [2.137, 2.137, 2.437], "birefringence": 0.3, "reflectance_below_the_gap": 0.147, "electronic_polarisability_Å3_per_formula_unit": 16.7, "static_permittivity_tensor": null, "electronic_permittivity_tensor": [[4.57, 0, 0], [0, 4.57, 0], [0, 0, 5.94]], "born_charges_e": [{"site": "La", "mean": 4.43, "tensor": [[3.86, 0.45, 0], [0.46, 4.88, 0], [0, 0, 4.55]]}, {"site": "Mo", "mean": 4.07, "tensor": [[5.35, 0.06, 0], [-0.06, 5.35, 0], [0, 0, 1.51]]}, {"site": "O1", "mean": -2.85, "tensor": [[-2.74, 0.09, 0], [-0.09, -2.74, 0], [0, 0, -3.07]]}, {"site": "O2", "mean": -2.52, "tensor": [[-2.28, 0.69, 0.1], [0.76, -3.39, -0.22], [1.19, -2.1, -1.89]]}], "infrared_active_frequencies_cm-1": [107, 115, 174, 175, 263, 280, 296, 330, 439, 473, 581], "permittivity_that_each_adds": null, "other_optical_frequencies_cm-1": [-222, 101, 106, 128, 150, 155, 159, 192, 201, 244, 291, 294, 296, 317, 381, 391, 413, 423, 490, 572, 607, 759], "highest_polar_longitudinal_frequency_cm-1": 715}, "ground_state": {"method": "r²SCAN+U", "program": "dft", "energy_above_hull_meV_per_atom": 97, "magnetic_order": "antiferromagnetic"}, "notes_on_the_results": {"notes": ["The static permittivity is too unsure to count as a result. A vibration at Γ is imaginary, at 222i cm⁻¹, so in r²SCAN+U the crystal would distort, unless zero-point motion or heat holds it. The ions' response holds only at a minimum. Moving the atoms along the vibration at 222i cm⁻¹ would lower the space group to I-4. As calculated, the static permittivity would be 21.2 in the plane of a and b and 25.8 along c, with a mean of 22.7.", "The lowest optical vibration's kinetic energy is 93% O, and the highest one's 98% O.", "By site, the lowest vibration's kinetic energy is 93% O2.", "Where the gap without exact exchange is narrow or closed, as it is here, HSE06's electronic permittivity can be far off.", "The structure's symmetry forbids piezoelectricity.", "For comparison, the crystal was relaxed again and calculated wholly in PBEsol, with a U of 4.38 eV on Mo. Its volume there is 2.5% smaller. Its gap on the k-mesh is then 0.99 eV. That gives a mean electronic permittivity of 6.28 and no firm static one, with the lowest vibration at 533i cm⁻¹. That relaxation, and any run in PBEsol with phonons or Berry phases, count in this record's times, but not in its values.", "The remaining notes are on the crystal's structure and ground state.", "A U works against bonds between atoms of Mo or W, and favours moments in their place: in our tests with r²SCAN, it removed the pairs of MoO₂'s measured structure, and took the real La₂Mo₂O₇ from 9 to 67 meV per atom above the hull. This crystal has such bonds, so its energy above the hull is probably too high. Here such atoms have moments and lie near enough to bond, so those moments, the structure and any gap may be false."]}, "run_times": {"this_property": ["r²SCAN+U finite-difference Γ-point phonons with their ground state (32 atoms, 60 k-points, spin-polarised): 22 min on 16 vCPUs (AMD EPYC).", "r²SCAN+U single point with Berry-phase polarisation, 49 runs (32 atoms, 144 k-points, spin-polarised): 81 s to 6.0 min each on 16 vCPUs, summing to 2.0 h.", "HSE06 single point (32 atoms, 18 k-points, spin-polarised): 87 s on 16 vCPUs (AMD EPYC).", "HSE06 DFPT permittivity and Born charges with their ground state (32 atoms, 18 k-points, further k-points of its own for the field's response, spin-polarised): 50 min on 32 vCPUs (Intel Xeon).", "PBEsol+U single point, 2 runs (32 atoms, spin-polarised): 14 s (24 k-points) and 30 s (90 k-points) on 16 vCPUs (AMD EPYC).", "PBEsol+U relaxation (32 atoms, 24 k-points, spin-polarised, 7 steps): 26 s on 16 vCPUs (AMD EPYC).", "PBEsol+U single point with band energies, 2 runs (32 atoms, 90 k-points, spin-polarised): 88 s (bands at 92 k-points) and 2.0 min (bands at 180 k-points) on 16 vCPUs (AMD EPYC).", "PBEsol+U DFPT Γ-point phonons, permittivity and Born charges with their ground state (32 atoms, 72 k-points, further k-points of its own for the field's response, spin-polarised): 24 min on 16 vCPUs (AMD EPYC).", "Together these used 73 vCPU-hours."]}}